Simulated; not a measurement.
{"pair": "Tc–Hg", "atomic_numbers": [43, 80], "series": ["Short-range repulsion between Tc and another atom", "Short-range repulsion between Hg and another atom"], "about": "The energy of two neutral atoms as they're pushed together, over that of the separate atoms in the same method. It sets how an ion scatters and slows in plasma etching, sputtering and implantation. Each value is that of the lowest electronic state found with the nuclei at rest. A real collision can be too fast to stay in that state, and can eject electrons, and in a solid the neighbours change the last few eV.", "method": "All-electron calculations in PySCF, spin-unrestricted, with scalar relativity (spin-free X2C), Gaussian nuclei, density fitting and no spin–orbit coupling. The basis is Dyall's uncontracted all-electron triple-zeta one, to which we added even-tempered diffuse functions, and d and f functions in its gaps. It has no counterpoise correction. Of the functionals, r²SCAN is the main one, and only ωB97M-V has a term for dispersion.", "search": "At each distance r²SCAN searched the spins and the numbers of filled σ, π, δ and φ orbitals, in the like double-zeta basis, with real orbitals and the symmetry C2v. It moved one electron at a time, tried the neighbouring distances' configurations and orbitals, and tried opposite spins on the two atoms. The other methods ranked up to twelve of its configurations within 2 eV of its lowest, in that basis. Its own lowest few and each of theirs were then run in the triple-zeta basis, where each method gives its lowest. They all start from r²SCAN's orbitals, so they can miss a state that it puts higher or lacks, as where Hartree–Fock would part the two spins further, or slide into another of the same symmetry. No solution's stability was tested, so one may be a saddle point, and too high. For each free atom, up to eight within 2 eV were run in every method. A d-block atom was also run from every high-spin filling of its s and d orbitals, and of their hybrids. Under about 100 eV, Hartree–Fock then made a like search of its own for the pair, and gives the lower of its two results. MP2 and CCSD(T) weren't run on that search's states. Since r²SCAN doesn't keep Tc's d⁵s², every method, with MP2 and CCSD(T), was also run under about 15 eV from the free atoms' Hartree–Fock orbitals, with Tc in that state and any spins opposed, and gives its lowest result.", "correlated_methods": "CCSD(T) is unrestricted MP2 in the triple-zeta basis, plus the difference between CCSD(T) and MP2 in the double-zeta one, without its highest empty orbitals. For the pair it's the lowest over the configurations that are lowest in r²SCAN, ωB97M-V or MP2. A run with an amplitude over 0.6 has broken down, and isn't counted, for the pair or for an atom. CCSD(T) also needs the same Hartree–Fock determinant in both bases. So under 100 eV it isn't given where a jump in the difference between their MP2 correlation energies suggests otherwise, as at about 0.2% of points. MP2 and CCSD(T) correlate the outer 19 of the 123 electrons, and are given only at distances where a gap still lies between those and the rest. In MP2 tests of four heavy pairs that freeze shallow shells, that raised the repulsion by up to 4% at 20 to 110 eV, and by up to 16% at a few eV.", "formulas": "ZBL, Kr–C and Molière aren't calculations of this pair. They're the general screened Coulomb formulas that simulators of sputtering and implantation use, with the last two on Firsov's screening length, as in SDTrimSP's manual (Mutzke et al., report IPP 2019-02).", "numerical_checks": "A sample of 89 pairs was searched again, about twice as widely. Atoms with open d shells are the hardest to search, and there is one such atom in 39 of those pairs, and two in 14. Of the sample's 1845 distances, the second search was over 0.05 eV lower at 5 (at worst by 0.08 eV, for Mg–La at 2.2 Å, or 4% of its energy of 2.11 eV), and the first at 4 (at worst by 0.12 eV, for Br–Zr at 2 Å, or 7.1% of its energy of -1.67 eV). At 24 test geometries of 12 pairs, a much finer grid, exact integrals on the same density, and dropping fewer nearly dependent functions each moved r²SCAN's repulsion by at most 0.004 eV, and at most 0.7%.", "lab_check": "This sort of pair hasn't been checked against measurements, which we have only for pairs of noble gases. Pairs of noble gases missed our check against 26 curves of 14 pairs, which were fitted to the scattering of fast beams between 1954 and 1974, and mostly come from one review (Leonas, Sov. Phys. Usp. 15, 266 (1973)). At the middles of those curves, from 0.4 to 78 eV, r²SCAN's closest approach is off by a mean 5.4% (the mark was 5%, the signed mean is +3.7% and the worst 13%), CCSD(T)'s by 5.4% and the ZBL formula's by 9.7%. In its changes between pairs, of a mean 0.61 Å, r²SCAN is off by 21% (the mark was a third), with the right sign in 219 of the 222 over 0.1 Å.", "doubts": ["Some of these results are doubtful; see the notes after them."], "free_atoms_in_r²SCAN": {"Tc": {"spin": 5, "highest_filled_level_eV": -3.62}, "Hg": {"spin": 0, "highest_filled_level_eV": -7.01}}, "energies_eV": [{"distance_Å": 0.4, "r²SCAN": 7819.7, "LDA": 7797.4, "PBE0": 7814.2, "ωB97M-V": 7819.0, "Hartree–Fock": 7833.6, "MP2": 7829.6, "CCSD(T)": 7830.2, "ZBL": 8450.4, "Kr–C": 7405.5, "Molière": 8934.1}, {"distance_Å": 0.45, "r²SCAN": 5446.7, "LDA": 5429.5, "PBE0": 5442.6, "ωB97M-V": 5446.2, "Hartree–Fock": 5455.7, "ZBL": 5960.7, "Kr–C": 5160.4, "Molière": 6469.8}, {"distance_Å": 0.5, "r²SCAN": 3888.4, "LDA": 3874.2, "PBE0": 3885.0, "ωB97M-V": 3887.7, "Hartree–Fock": 3895.3, "ZBL": 4301.2, "Kr–C": 3677.4, "Molière": 4756.4}, {"distance_Å": 0.6, "r²SCAN": 2136.3, "LDA": 2125.6, "PBE0": 2134.1, "ωB97M-V": 2136.0, "Hartree–Fock": 2143.3, "ZBL": 2360.8, "Kr–C": 1969.3, "Molière": 2654.5}, {"distance_Å": 0.7, "r²SCAN": 1241.1, "LDA": 1232.5, "PBE0": 1239.4, "ωB97M-V": 1240.9, "Hartree–Fock": 1247.4, "ZBL": 1366.1, "Kr–C": 1112.1, "Molière": 1526.8}, {"distance_Å": 0.8, "r²SCAN": 732.7, "LDA": 726.2, "PBE0": 731.5, "ωB97M-V": 732.7, "Hartree–Fock": 737.7, "ZBL": 822.3, "Kr–C": 652.1, "Molière": 897.0}, {"distance_Å": 0.9, "r²SCAN": 441.7, "LDA": 436.9, "PBE0": 440.8, "ωB97M-V": 441.8, "Hartree–Fock": 445.6, "ZBL": 510.9, "Kr–C": 392.9, "Molière": 535.4}, {"distance_Å": 1.0, "r²SCAN": 273.9, "LDA": 270.0, "PBE0": 273.2, "ωB97M-V": 273.9, "Hartree–Fock": 277.3, "MP2": 275.7, "CCSD(T)": 276.2, "ZBL": 325.9, "Kr–C": 241.5, "Molière": 323.6}, {"distance_Å": 1.1, "r²SCAN": 174.3, "LDA": 170.9, "PBE0": 173.8, "ωB97M-V": 174.3, "Hartree–Fock": 177.8, "MP2": 175.8, "CCSD(T)": 176.4, "ZBL": 212.8, "Kr–C": 150.6, "Molière": 197.6}, {"distance_Å": 1.2, "r²SCAN": 113.5, "LDA": 110.4, "PBE0": 113.1, "ωB97M-V": 113.5, "Hartree–Fock": 117.3, "MP2": 114.7, "CCSD(T)": 115.4, "ZBL": 141.9, "Kr–C": 95.0, "Molière": 121.6}, {"distance_Å": 1.3, "r²SCAN": 75.34, "LDA": 72.3, "PBE0": 75.03, "ωB97M-V": 75.38, "Hartree–Fock": 79.67, "MP2": 76.16, "CCSD(T)": 77.04, "ZBL": 96.48, "Kr–C": 60.45, "Molière": 75.41}, {"distance_Å": 1.4, "r²SCAN": 50.68, "LDA": 47.81, "PBE0": 50.52, "ωB97M-V": 50.87, "Hartree–Fock": 55.56, "MP2": 51.23, "CCSD(T)": 52.25, "ZBL": 66.72, "Kr–C": 38.74, "Molière": 47.03}, {"distance_Å": 1.5, "r²SCAN": 34.52, "LDA": 31.85, "PBE0": 34.48, "ωB97M-V": 34.77, "Hartree–Fock": 39.46, "MP2": 34.66, "CCSD(T)": 35.92, "ZBL": 46.86, "Kr–C": 24.97, "Molière": 29.48}, {"distance_Å": 1.6, "r²SCAN": 23.27, "LDA": 21.23, "PBE0": 23.53, "ωB97M-V": 23.97, "Hartree–Fock": 28.01, "MP2": 23.86, "CCSD(T)": 24.88, "ZBL": 33.38, "Kr–C": 16.18, "Molière": 18.56}, {"distance_Å": 1.8, "r²SCAN": 10.22, "LDA": 8.645, "PBE0": 10.47, "ωB97M-V": 10.89, "Hartree–Fock": 13.61, "MP2": 11.22, "CCSD(T)": 11.52, "ZBL": 17.55, "Kr–C": 6.871, "Molière": 7.441}, {"distance_Å": 2.0, "r²SCAN": 4.16, "LDA": 2.94, "PBE0": 4.4, "ωB97M-V": 4.714, "Hartree–Fock": 6.693, "MP2": 4.875, "CCSD(T)": 5.196, "ZBL": 9.594, "Kr–C": 2.956, "Molière": 3.02}, {"distance_Å": 2.2, "r²SCAN": 1.299, "LDA": 0.602, "PBE0": 1.48, "ωB97M-V": 1.945, "Hartree–Fock": 3.402, "MP2": 1.84, "CCSD(T)": 2.153, "ZBL": 5.397, "Kr–C": 1.285, "Molière": 1.238}, {"distance_Å": 2.4, "r²SCAN": 0.109, "LDA": -0.426, "PBE0": 0.233, "ωB97M-V": 0.651, "Hartree–Fock": 1.868, "MP2": 0.588, "CCSD(T)": 0.851, "ZBL": 3.103, "Kr–C": 0.563, "Molière": 0.512}, {"distance_Å": 2.6, "r²SCAN": -0.305, "LDA": -0.726, "PBE0": -0.233, "ωB97M-V": 0.12, "Hartree–Fock": 1.153, "MP2": 0.14, "CCSD(T)": 0.36, "ZBL": 1.812, "Kr–C": 0.249, "Molière": 0.213}], "closest_approach": {"about": "The turning point of a head-on collision with that energy in the centre-of-mass frame, by interpolating each method's energies.", "values": [{"energy_eV": 1, "distance_Å": {"r²SCAN": 2.235, "LDA": 2.152, "PBE0": 2.257, "ωB97M-V": 2.329, "MP2": 2.311, "CCSD(T)": 2.364, "ZBL": 2.826, "Kr–C": 2.261, "Molière": 2.248}, "formulas'_errors_in_%_of_r²SCAN's_distance": {"ZBL": 26.4, "Kr–C": 1.1, "Molière": 0.6}, "of_the_methods_but_Hartree–Fock": {"spread_in_%_of_r²SCAN's_distance": 9.5, "against_ZBL": "all stop the atoms closer together"}}, {"energy_eV": 3, "distance_Å": {"r²SCAN": 2.063, "LDA": 1.997, "PBE0": 2.077, "ωB97M-V": 2.105, "Hartree–Fock": 2.24, "MP2": 2.103, "CCSD(T)": 2.126, "ZBL": 2.412, "Kr–C": 1.996, "Molière": 2.002}, "formulas'_errors_in_%_of_r²SCAN's_distance": {"ZBL": 16.9, "Kr–C": -3.2, "Molière": -3.0}, "of_the_methods_but_Hartree–Fock": {"spread_in_%_of_r²SCAN's_distance": 6.3, "against_ZBL": "all stop the atoms closer together"}}, {"energy_eV": 10, "distance_Å": {"r²SCAN": 1.805, "LDA": 1.769, "PBE0": 1.811, "ωB97M-V": 1.821, "Hartree–Fock": 1.886, "MP2": 1.829, "CCSD(T)": 1.836, "ZBL": 1.986, "Kr–C": 1.712, "Molière": 1.735}, "formulas'_errors_in_%_of_r²SCAN's_distance": {"ZBL": 10.0, "Kr–C": -5.2, "Molière": -3.9}, "of_the_methods_but_Hartree–Fock": {"spread_in_%_of_r²SCAN's_distance": 3.7, "against_ZBL": "all stop the atoms closer together"}}, {"energy_eV": 30, "distance_Å": {"r²SCAN": 1.536, "LDA": 1.515, "PBE0": 1.537, "ωB97M-V": 1.54, "Hartree–Fock": 1.58, "MP2": 1.538, "CCSD(T)": 1.549, "ZBL": 1.632, "Kr–C": 1.458, "Molière": 1.496}, "formulas'_errors_in_%_of_r²SCAN's_distance": {"ZBL": 6.3, "Kr–C": -5.1, "Molière": -2.6}, "of_the_methods_but_Hartree–Fock": {"spread_in_%_of_r²SCAN's_distance": 2.2, "against_ZBL": "all stop the atoms closer together"}}, {"energy_eV": 100, "distance_Å": {"r²SCAN": 1.231, "LDA": 1.223, "PBE0": 1.23, "ωB97M-V": 1.231, "Hartree–Fock": 1.24, "MP2": 1.233, "CCSD(T)": 1.235, "ZBL": 1.291, "Kr–C": 1.189, "Molière": 1.241}, "formulas'_errors_in_%_of_r²SCAN's_distance": {"ZBL": 4.9, "Kr–C": -3.4, "Molière": 0.8}, "of_the_methods_but_Hartree–Fock": {"spread_in_%_of_r²SCAN's_distance": 1.0, "against_ZBL": "all stop the atoms closer together"}}, {"energy_eV": 300, "distance_Å": {"r²SCAN": 0.98, "LDA": 0.978, "PBE0": 0.98, "ωB97M-V": 0.981, "Hartree–Fock": 0.983, "ZBL": 1.019, "Kr–C": 0.955, "Molière": 1.015}, "formulas'_errors_in_%_of_r²SCAN's_distance": {"ZBL": 3.9, "Kr–C": -2.6, "Molière": 3.5}, "of_the_methods_but_Hartree–Fock": {"spread_in_%_of_r²SCAN's_distance": 0.3, "against_ZBL": "all stop the atoms closer together"}}, {"energy_eV": 1000, "distance_Å": {"r²SCAN": 0.741, "LDA": 0.739, "PBE0": 0.74, "ωB97M-V": 0.741, "Hartree–Fock": 0.742, "ZBL": 0.761, "Kr–C": 0.719, "Molière": 0.779}, "formulas'_errors_in_%_of_r²SCAN's_distance": {"ZBL": 2.7, "Kr–C": -2.9, "Molière": 5.2}, "of_the_methods_but_Hartree–Fock": {"spread_in_%_of_r²SCAN's_distance": 0.2, "against_ZBL": "all stop the atoms closer together"}}, {"energy_eV": 3000, "distance_Å": {"r²SCAN": 0.542, "LDA": 0.541, "PBE0": 0.542, "ωB97M-V": 0.542, "Hartree–Fock": 0.542, "ZBL": 0.559, "Kr–C": 0.531, "Molière": 0.579}, "formulas'_errors_in_%_of_r²SCAN's_distance": {"ZBL": 3.2, "Kr–C": -1.9, "Molière": 6.8}, "of_the_methods_but_Hartree–Fock": {"spread_in_%_of_r²SCAN's_distance": 0.1, "against_ZBL": "all stop the atoms closer together"}}]}, "momentum_transfer_cross_section": {"about": "The classical scattering integral of 1 − cos θ over the impact area, at that energy in the centre-of-mass frame, by our own quadrature. A calculated curve counts only where it's positive, so the pair's attraction is left out. The nuclear stopping is the energy that the moving atom loses to one at rest, integrated over the impact area, and so is that area times half its loss in a head-on collision. It's for the elements' mean masses, and leaves out electronic stopping.", "values": [{"energy_eV": 100, "area_Å²": {"r²SCAN": 5.47, "LDA": 5.38, "PBE0": 5.46, "ωB97M-V": 5.46, "MP2": 5.48, "CCSD(T)": 5.51, "ZBL": 6.01, "Kr–C": 5.01, "Molière": 5.4}, "formulas'_errors_in_%_of_r²SCAN's_area": {"ZBL": 9.8, "Kr–C": -8.3, "Molière": -1.3}, "nuclear_stopping": {"Tc on Hg": {"energy_in_the_laboratory_eV": 149, "eV_Å²": {"r²SCAN": 359.0, "ZBL": 394.0}}, "Hg on Tc": {"energy_in_the_laboratory_eV": 305, "eV_Å²": {"r²SCAN": 735.0, "ZBL": 807.0}}}}, {"energy_eV": 300, "area_Å²": {"r²SCAN": 3.52, "LDA": 3.49, "PBE0": 3.51, "ωB97M-V": 3.51, "ZBL": 3.81, "Kr–C": 3.32, "Molière": 3.7}, "formulas'_errors_in_%_of_r²SCAN's_area": {"ZBL": 8.4, "Kr–C": -5.6, "Molière": 5.2}, "nuclear_stopping": {"Tc on Hg": {"energy_in_the_laboratory_eV": 446, "eV_Å²": {"r²SCAN": 692.0, "ZBL": 750.0}}, "Hg on Tc": {"energy_in_the_laboratory_eV": 915, "eV_Å²": {"r²SCAN": 1420.0, "ZBL": 1540.0}}}}, {"energy_eV": 1000, "area_Å²": {"r²SCAN": 2.06, "LDA": 2.05, "PBE0": 2.05, "ωB97M-V": 2.06, "ZBL": 2.18, "Kr–C": 1.95, "Molière": 2.26}, "formulas'_errors_in_%_of_r²SCAN's_area": {"ZBL": 6.2, "Kr–C": -5.2, "Molière": 9.9}, "nuclear_stopping": {"Tc on Hg": {"energy_in_the_laboratory_eV": 1488, "eV_Å²": {"r²SCAN": 1350.0, "ZBL": 1430.0}}, "Hg on Tc": {"energy_in_the_laboratory_eV": 3049, "eV_Å²": {"r²SCAN": 2760.0, "ZBL": 2940.0}}}}, {"energy_eV": 3000, "area_Å²": {"r²SCAN": 1.16, "LDA": 1.15, "PBE0": 1.16, "ωB97M-V": 1.16, "ZBL": 1.22, "Kr–C": 1.1, "Molière": 1.31}, "formulas'_errors_in_%_of_r²SCAN's_area": {"ZBL": 5.6, "Kr–C": -4.7, "Molière": 13.0}, "nuclear_stopping": {"Tc on Hg": {"energy_in_the_laboratory_eV": 4464, "eV_Å²": {"r²SCAN": 2280.0, "ZBL": 2410.0}}, "Hg on Tc": {"energy_in_the_laboratory_eV": 9146, "eV_Å²": {"r²SCAN": 4660.0, "ZBL": 4930.0}}}}]}, "electronic_states": {"about": "In r²SCAN. The screening is the energy as a share of the bare nuclei's repulsion. The spin is the excess of electrons with one spin over those with the other, or 2S. Where S² is well over S(S + 1), the determinant mixes several spin states, and its spin needn't be the true ground state's. Other methods' spins are given where their lowest configuration's differs. A dipole is positive if the second atom's end is. The next configuration's energy is over the lowest's, and is given only where one that was run lies within 1 eV. It has to differ in its numbers of σ, π, δ or φ electrons, or of doubly filled orbitals.", "values": [{"distance_Å": 0.4, "screening": 0.0631, "electrons": "42 σ, 50 π, 24 δ, 7 φ", "spin": 3, "S²": 3.76, "highest_filled_level_eV": -3.36, "dipole_D": -3.93, "spin_in_other_methods": {"Hartree–Fock": 5}, "next_configuration_eV": 0.55, "starts_tried": 24}, {"distance_Å": 0.45, "screening": 0.0495, "electrons": "43 σ, 51 π, 24 δ, 5 φ", "spin": 3, "S²": 4.57, "highest_filled_level_eV": -3.62, "dipole_D": -1.56, "next_configuration_eV": 0.44, "starts_tried": 21}, {"distance_Å": 0.5, "screening": 0.0392, "electrons": "43 σ, 52 π, 24 δ, 4 φ", "spin": 1, "S²": 0.75, "highest_filled_level_eV": -4.49, "dipole_D": -3.79, "next_configuration_eV": 0.47, "starts_tried": 17}, {"distance_Å": 0.6, "screening": 0.0259, "electrons": "44 σ, 51 π, 24 δ, 4 φ", "spin": 1, "S²": 0.77, "highest_filled_level_eV": -4.4, "dipole_D": -6.21, "spin_in_other_methods": {"Hartree–Fock": 3}, "next_configuration_eV": 0.21, "starts_tried": 20}, {"distance_Å": 0.7, "screening": 0.0175, "electrons": "44 σ, 51 π, 24 δ, 4 φ", "spin": 1, "S²": 0.77, "highest_filled_level_eV": -4.21, "dipole_D": -4.82, "spin_in_other_methods": {"Hartree–Fock": 3}, "next_configuration_eV": 0.17, "starts_tried": 18}, {"distance_Å": 0.8, "screening": 0.0118, "electrons": "45 σ, 50 π, 24 δ, 4 φ", "spin": 3, "S²": 3.76, "highest_filled_level_eV": -4.26, "dipole_D": -0.49, "spin_in_other_methods": {"LDA": 1, "ωB97M-V": 1}, "next_configuration_eV": 0.09, "starts_tried": 19}, {"distance_Å": 0.9, "screening": 0.00803, "electrons": "45 σ, 50 π, 24 δ, 4 φ", "spin": 3, "S²": 3.76, "highest_filled_level_eV": -4.28, "dipole_D": -0.19, "next_configuration_eV": 0.28, "starts_tried": 21}, {"distance_Å": 1.0, "screening": 0.00553, "electrons": "45 σ, 50 π, 24 δ, 4 φ", "spin": 3, "S²": 3.76, "highest_filled_level_eV": -4.37, "dipole_D": -0.12, "next_configuration_eV": 0.5, "starts_tried": 21}, {"distance_Å": 1.1, "screening": 0.00387, "electrons": "45 σ, 50 π, 24 δ, 4 φ", "spin": 3, "S²": 3.76, "highest_filled_level_eV": -4.5, "dipole_D": -0.34, "next_configuration_eV": 0.73, "starts_tried": 19}, {"distance_Å": 1.2, "screening": 0.00275, "electrons": "45 σ, 50 π, 24 δ, 4 φ", "spin": 3, "S²": 3.76, "highest_filled_level_eV": -4.57, "dipole_D": -0.77, "next_configuration_eV": 0.84, "starts_tried": 19}, {"distance_Å": 1.3, "screening": 0.00198, "electrons": "45 σ, 50 π, 24 δ, 4 φ", "spin": 3, "S²": 3.76, "highest_filled_level_eV": -4.44, "dipole_D": -0.87, "next_configuration_eV": 0.7, "starts_tried": 20}, {"distance_Å": 1.4, "screening": 0.00143, "electrons": "45 σ, 50 π, 24 δ, 4 φ", "spin": 3, "S²": 3.76, "highest_filled_level_eV": -4.25, "dipole_D": -0.35, "next_configuration_eV": 0.48, "starts_tried": 21}, {"distance_Å": 1.5, "screening": 0.00105, "electrons": "45 σ, 50 π, 24 δ, 4 φ", "spin": 3, "S²": 3.76, "highest_filled_level_eV": -3.97, "dipole_D": 0.2, "spin_in_other_methods": {"ωB97M-V": 1, "MP2": 1}, "next_configuration_eV": 0.07, "starts_tried": 24}, {"distance_Å": 1.6, "screening": 0.000752, "electrons": "45 σ, 51 π, 23 δ, 4 φ", "spin": 3, "S²": 3.87, "highest_filled_level_eV": -3.79, "dipole_D": -1.04, "spin_in_other_methods": {"Hartree–Fock": 5, "MP2": 1}, "next_configuration_eV": 0.43, "starts_tried": 27}, {"distance_Å": 1.8, "screening": 0.000371, "electrons": "45 σ, 52 π, 22 δ, 4 φ", "spin": 3, "S²": 3.9, "highest_filled_level_eV": -3.7, "dipole_D": -1.93, "spin_in_other_methods": {"Hartree–Fock": 5}, "next_configuration_eV": 0.27, "starts_tried": 20}, {"distance_Å": 2.0, "screening": 0.000168, "electrons": "46 σ, 51 π, 22 δ, 4 φ", "spin": 5, "S²": 8.82, "highest_filled_level_eV": -4.03, "dipole_D": -0.3, "spin_in_other_methods": {"LDA": 3, "ωB97M-V": 3, "MP2": 3, "CCSD(T)": 3}, "next_configuration_eV": 0.06, "starts_tried": 20}, {"distance_Å": 2.2, "screening": 5.77e-05, "electrons": "46 σ, 51 π, 22 δ, 4 φ", "spin": 5, "S²": 8.81, "highest_filled_level_eV": -3.91, "dipole_D": -0.27, "next_configuration_eV": 0.33, "starts_tried": 20}, {"distance_Å": 2.4, "screening": 5.3e-06, "electrons": "46 σ, 51 π, 22 δ, 4 φ", "spin": 5, "S²": 8.81, "highest_filled_level_eV": -3.75, "dipole_D": -0.22, "next_configuration_eV": 0.25, "starts_tried": 22}, {"distance_Å": 2.6, "screening": -1.6e-05, "electrons": "46 σ, 51 π, 22 δ, 4 φ", "spin": 5, "S²": 8.8, "highest_filled_level_eV": -3.59, "dipole_D": -0.17, "spin_in_other_methods": {"Hartree–Fock": 7}, "next_configuration_eV": 0.17, "starts_tried": 20}]}, "convergence_with_the_basis": [{"distance_Å": 0.5, "r²SCAN_eV": {"double_zeta": 3916.7, "triple_zeta": 3888.4, "quadruple_zeta": 3880.4}, "triple_over_quadruple_in_%": 0.2}, {"distance_Å": 1.0, "r²SCAN_eV": {"double_zeta": 277.5, "triple_zeta": 273.9, "quadruple_zeta": 271.6}, "triple_over_quadruple_in_%": 0.8}, {"distance_Å": 1.5, "r²SCAN_eV": {"double_zeta": 35.43, "triple_zeta": 34.52, "quadruple_zeta": 34.33}, "triple_over_quadruple_in_%": 0.5}, {"distance_Å": 2.0, "r²SCAN_eV": {"double_zeta": 4.24, "triple_zeta": 4.16, "quadruple_zeta": 4.145}, "triple_over_quadruple_in_%": 0.3}], "against_VASP": {"about": "How close VASP's PAW files can come. These are other runs than those above: r²SCAN without spin and with Fermi smearing of 0.3 eV, for the pair and its atoms, so that both codes treat spin and occupations alike. The values are free energies. VASP had its PBE-made files, a cubic box of 11 Å and the stated cutoff. Its error is against PySCF with all electrons, and includes those of its frozen cores, its overlapping spheres, its cutoff and its box, and that of PySCF's basis. The box's reached 3.5% in tests with Cs, at 3 eV. VASP's error is given as a percentage only where the all-electron repulsion is over 3 eV. A null is a run that didn't converge or finish, as VASP's may not where its spheres overlap far.", "values": [{"distance_Å": 1.1, "all_electrons_eV": 171.9, "VASP_eV": {"Tc and Hg at 400 eV": 75.26, "Tc_pv and Hg at 400 eV": 165.3, "Tc_sv_GW and Hg_sv_GW at 900 eV": 192.3}, "error_in_%": {"Tc and Hg at 400 eV": -56.2, "Tc_pv and Hg at 400 eV": -3.8, "Tc_sv_GW and Hg_sv_GW at 900 eV": 11.9}}, {"distance_Å": 1.2, "all_electrons_eV": 111.0, "VASP_eV": {"Tc and Hg at 400 eV": 52.33, "Tc_pv and Hg at 400 eV": 109.2, "Tc_sv_GW and Hg_sv_GW at 900 eV": 121.9}, "error_in_%": {"Tc and Hg at 400 eV": -52.9, "Tc_pv and Hg at 400 eV": -1.7, "Tc_sv_GW and Hg_sv_GW at 900 eV": 9.8}}, {"distance_Å": 1.3, "all_electrons_eV": 72.68, "VASP_eV": {"Tc and Hg at 400 eV": 37.65, "Tc_pv and Hg at 400 eV": 71.95, "Tc_sv_GW and Hg_sv_GW at 900 eV": 78.07}, "error_in_%": {"Tc and Hg at 400 eV": -48.2, "Tc_pv and Hg at 400 eV": -1.0, "Tc_sv_GW and Hg_sv_GW at 900 eV": 7.4}}, {"distance_Å": 1.4, "all_electrons_eV": 47.89, "VASP_eV": {"Tc and Hg at 400 eV": 27.81, "Tc_pv and Hg at 400 eV": 47.59, "Tc_sv_GW and Hg_sv_GW at 900 eV": 50.24}, "error_in_%": {"Tc and Hg at 400 eV": -41.9, "Tc_pv and Hg at 400 eV": -0.6, "Tc_sv_GW and Hg_sv_GW at 900 eV": 4.9}}, {"distance_Å": 1.5, "all_electrons_eV": 31.57, "VASP_eV": {"Tc and Hg at 400 eV": 20.73, "Tc_pv and Hg at 400 eV": 31.63, "Tc_sv_GW and Hg_sv_GW at 900 eV": 32.45}, "error_in_%": {"Tc and Hg at 400 eV": -34.3, "Tc_pv and Hg at 400 eV": 0.2, "Tc_sv_GW and Hg_sv_GW at 900 eV": 2.8}}, {"distance_Å": 1.6, "all_electrons_eV": 20.65, "VASP_eV": {"Tc and Hg at 400 eV": 15.22, "Tc_pv and Hg at 400 eV": 20.98, "Tc_sv_GW and Hg_sv_GW at 900 eV": 20.97}, "error_in_%": {"Tc and Hg at 400 eV": -26.3, "Tc_pv and Hg at 400 eV": 1.6, "Tc_sv_GW and Hg_sv_GW at 900 eV": 1.6}}, {"distance_Å": 1.8, "all_electrons_eV": 8.227, "VASP_eV": {"Tc and Hg at 400 eV": 7.23, "Tc_pv and Hg at 400 eV": 8.656, "Tc_sv_GW and Hg_sv_GW at 900 eV": 8.33}, "error_in_%": {"Tc and Hg at 400 eV": -12.1, "Tc_pv and Hg at 400 eV": 5.2, "Tc_sv_GW and Hg_sv_GW at 900 eV": 1.3}}, {"distance_Å": 2.0, "all_electrons_eV": 2.577, "VASP_eV": {"Tc and Hg at 400 eV": 2.568, "Tc_pv and Hg at 400 eV": 2.852, "Tc_sv_GW and Hg_sv_GW at 900 eV": 2.628}}, {"distance_Å": 2.2, "all_electrons_eV": 0.17, "VASP_eV": {"Tc and Hg at 400 eV": 0.278, "Tc_pv and Hg at 400 eV": 0.313, "Tc_sv_GW and Hg_sv_GW at 900 eV": 0.206}}, {"distance_Å": 2.4, "all_electrons_eV": -0.717, "VASP_eV": {"Tc and Hg at 400 eV": -0.635, "Tc_pv and Hg at 400 eV": -0.635, "Tc_sv_GW and Hg_sv_GW at 900 eV": -0.683}}]}, "notes_on_the_results": {"doubts": ["r²SCAN's lowest free Tc atom has a hybrid of s and dz², where Hartree–Fock's and CCSD(T)'s is d⁵s². So their curves end in unlike atoms, and r²SCAN's last few eV are less sure, as are the formulas' errors against them."]}, "run_times": ["a free atom's levels in PySCF, in r²SCAN and then Hartree–Fock, to choose its frozen core, 2 runs (1 atoms): 6 to 8 s each on 16 vCPUs (AMD EPYC).", "all-electron runs of a free atom in PySCF: a search of its configurations in r²SCAN, and then LDA, PBE0, ωB97M-V, Hartree–Fock, MP2 and CCSD(T), 2 runs (1 atoms): 48 to 174 s each on 16 vCPUs (Intel Xeon).", "all-electron runs of the pair at each distance in PySCF: a search of its configurations in r²SCAN, and then LDA, PBE0, ωB97M-V, Hartree–Fock, MP2 and CCSD(T) (2 atoms): 13,261 s on 32 vCPUs (AMD EPYC).", "a search of the pair's configurations, in all-electron Hartree–Fock in PySCF (2 atoms): 7,339 s on 32 vCPUs (AMD EPYC).", "all-electron runs of a free atom in PySCF, from each high-spin filling of its s and d orbitals: r²SCAN, LDA, PBE0, ωB97M-V, Hartree–Fock, MP2 and CCSD(T) (1 atoms): 414 s on 16 vCPUs (Intel Xeon).", "all-electron runs of the pair in PySCF, in each method, from its free atoms' Hartree–Fock orbitals (2 atoms): 2,459 s on 16 vCPUs (AMD EPYC).", "all-electron r²SCAN single points without spin in PySCF, of the pair and its atoms (2 atoms): 463 s on 16 vCPUs (AMD EPYC)."]}